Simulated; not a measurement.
{"material": "amorphous Zr₅₇Al₃₂Nb₁₁ oxide", "nominal_atomic_percent": {"Al": 11.05, "Nb": 3.8, "O": 65.46, "Zr": 19.69}, "how_its_cells_were_made": "The learned potential PET-MAD-S 1.6 cooled 6 melts of about 101 atoms (starting temperature 3600 to 3900 K) at 78 to 86 K/ps, with its pressure corrected to DFT's, to 45% of their starting temperature, and then to 300 K in a few ps. VASP, in r²SCAN+rVV10 without spin, then relaxed each glass's atoms and volume at 0 K. Springs kept the hot anions from pairing. So fast a quench leaves more disorder than a real glass has, and the composition may really crystallise or unmix.", "cell": "Number 5 of 6. One cell's values scatter about the glass's.", "atoms_in_the_cell": {"Al": 10, "Nb": 4, "O": 63, "Zr": 19}, "structure": {"method": "A learned potential's quench, last relaxed in r²SCAN+rVV10 by our DFT code.", "cubic_cell_side_angstrom": 10.662, "positions_angstrom": {"Al": [[9.69, 5.53, 1.26], [10.08, 9.49, 6.33], [5.23, 8.16, 2.03], [5.3, 5.54, 4.42], [3.72, 5.29, 1.68], [6.69, 4.99, 2.03], [10.45, 7.36, 9.63], [8.08, 8.59, 8.51], [1.16, 7.01, 6.59], [8.5, 5.1, 5.24]], "Nb": [[9.47, 0.09, 3.24], [8.02, 1.9, 9.02], [2.4, 10.01, 7.54], [0.25, 7.47, 3.69]], "O": [[7.25, 3.28, 1.56], [8.53, 9.67, 7.16], [3.72, 5.11, 3.47], [7.01, 8.72, 1.95], [2.71, 6.35, 9.9], [9.99, 5.76, 10.18], [7.95, 0.71, 2.22], [4.18, 3.43, 8.75], [0.59, 9.63, 7.59], [9.89, 10.03, 1.46], [0.15, 6.73, 8.04], [6.93, 8.85, 5.04], [2.56, 1.31, 2.94], [8.16, 0.87, 4.59], [6.85, 3.28, 9.46], [9.16, 0.56, 9.9], [3.65, 0.98, 7.85], [4.52, 7.08, 5.13], [9.37, 8.81, 3.61], [1.03, 8.47, 10.13], [3.75, 7.1, 1.58], [9.16, 8.52, 9.88], [1.48, 8.9, 3.51], [9.3, 6.3, 4.23], [2.24, 9.99, 0.93], [1.17, 1.69, 0.4], [8.41, 3.51, 4.43], [4.83, 6.56, 8.04], [3.5, 9.26, 8.96], [5.54, 9.46, 7.17], [5.89, 6.66, 2.92], [6.19, 1.17, 7.94], [5.27, 4.8, 0.94], [4.34, 9.31, 3.2], [1.99, 5.39, 6.87], [5.3, 1.66, 2.22], [2.72, 10.39, 5.61], [8.11, 5.99, 1.85], [3.15, 2.51, 5.64], [6.82, 9.31, 9.51], [8.37, 1.63, 7.11], [4.77, 9.3, 0.6], [6.12, 4.19, 3.56], [0.68, 2.33, 6.27], [6.95, 6.04, 5.25], [1.55, 0.57, 8.93], [9.46, 4.42, 6.57], [2.54, 8.16, 6.73], [5.86, 1.63, 5.31], [10.62, 1.55, 3.26], [9.43, 3.11, 9.1], [7.62, 7.16, 7.7], [0.16, 6.74, 2.0], [10.58, 7.95, 5.72], [2.73, 3.95, 1.07], [1.72, 6.59, 4.69], [4.65, 4.47, 5.98], [1.57, 3.86, 8.92], [6.71, 0.94, 10.47], [1.4, 3.51, 3.99], [10.43, 0.11, 5.17], [10.28, 3.98, 1.66], [4.12, 1.29, 10.56]], "Zr": [[1.2, 3.0, 1.98], [2.67, 4.52, 5.08], [5.2, 10.48, 9.2], [5.96, 7.45, 6.7], [3.39, 5.32, 8.42], [4.76, 2.52, 6.79], [2.97, 8.21, 0.02], [0.47, 10.46, 10.53], [10.48, 4.64, 8.4], [2.52, 2.21, 9.52], [9.5, 2.32, 5.67], [1.66, 1.36, 4.77], [6.92, 0.01, 6.18], [5.67, 2.8, 0.37], [7.66, 7.54, 3.65], [3.11, 8.46, 4.68], [3.83, 0.24, 1.88], [6.88, 2.29, 3.39], [7.9, 10.01, 0.55]]}}, "density": {"method": "The volume that VASP's r²SCAN+rVV10 gave after the learned potential's quench.", "known_error": "It was 4% from the measured density (root mean square) in 45 oxide glasses and dense films.", "g_per_cm3": 4.63}, "thermal_conductivity": {"method": "Calculated by the harmonic theory of Allen and Feldman, in r²SCAN+rVV10 without spin, by our plane-wave PAW DFT code. That relaxed the cell's atoms again at its volume, to 0.003 eV/Å, and found its force constants by perturbation theory, at 500 eV and Γ. They were interpolated to 4×4×4 wavevectors, with the long-ranged forces of the Born charges. A mode's diffusivity sums its couplings to the others by the heat flux, and we gave that sum's delta function a Gaussian's standard deviation of 1.3 meV, which is four spacings of the lower half of the modes. The modes have Bose–Einstein statistics, and the structure is frozen at every temperature. Anharmonicity, the long free paths of sound waves, any electrons' heat and a film's interfaces are left out.", "known_error": "It usually reads low, and it failed its check on films. For about 55 bulk oxide glasses at room temperature, it gave a median 0.8 of the measured value, and 0.65 to 1.1 for eight in ten. About a quarter of those were measured as diffusivities, which we multiplied by our own heat capacities. For 19 oxide and nitride films the median was 0.8 too, but that range was 0.5 to 1.6, and it predicted the changes between one laboratory's films no better than assuming none. In–Zn and In–Ga–Zn oxides read 0.45 to 0.75, and no oxide of Hf or Zr could be checked. Other temperatures are nearly unchecked, and the cold values can be much lower still, as Si₃N₄'s was at 100 K.", "at_300_k_w_per_m_k": 0.971, "along_x_y_and_z_at_300_k_w_per_m_k": [0.988, 0.951, 0.975], "by_temperature_w_per_m_k": {"100 K": 0.441, "150 K": 0.64, "200 K": 0.786, "250 K": 0.893, "300 K": 0.971, "400 K": 1.07, "500 K": 1.13, "600 K": 1.16}}, "dielectric_response": {"method": "Perturbation theory in r²SCAN+rVV10 by our DFT code, on a shifted 2×2×2 mesh, with the ions' part from the harmonic modes at Γ. One soft mode can dominate that part in a cell.", "known_error": "These weren't themselves checked against measurements. In 356 oxide cells both constants were a median 2% above those of a method in VASP, whose static constant erred by about 25% against measured oxides. That one was 1.6 to 1.8 times too high for five of nine films with much La or Zr, and only 0.4 to 0.6 of the four highest measured constants, those of Nb₂O₅, SrTa₂O₆, LaLuO₃ and a bismuth borate.", "electronic_dielectric_constant": 4.07, "static_dielectric_constant": 16.3, "mean_born_charges_e": {"Al": 3.05, "Nb": 5.57, "O": -2.35, "Zr": 5.01}}, "run_times": ["r²SCAN+rVV10 relaxation, perturbation theory with a field and Allen–Feldman sums in our DFT code (96 atoms): 496 s on 16 vCPUs (AMD EPYC)."]}